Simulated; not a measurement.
{"formula": "PbI2", "space_group": "P-3m1", "property": "orbital make-up of the electronic states", "method": {"name": "r²SCAN+rVV10, with Löwdin's projections of the states", "program": "our DFT code", "known_error": "In our tests on 61 crystals, our DFT code and VASP agreed within 0.05 eV on a centre and 1 point on a share nine times in ten, but another choice of orbitals often changes a share by 10 to 60% of itself, and typically moves a centre by 0.1 eV, or by 0.3 for an early metal's d and 0.7 for a metal's p."}, "notes": ["Our DFT code projects the states on free atoms' orbitals, made orthogonal by Löwdin's method, and our own script averages over energy, so counts and shares are approximate.", "A shell's centre is the mean energy of the middle 80% of its filled states, over all its element's atoms, and its marks are the means around their 10% and 90% points. Its count includes its share of the bonds, so a formally empty shell has one too.", "Energies are from the valence-band top, and states are counted down to −17 eV. A shell may have gaps between its marks, so its centre is a mean and needn't be a level. Weight in a distant band can pull a mark far out, and the centre too.", "The shares of the highest filled and the lowest empty state are means over any states that are degenerate with them. Those within 0.3 eV can differ, since a flatter band nearby can outweigh that state.", "The rest of the states lies in shells that aren't named, such as most elements' outer s, or in no orbital, as between the atoms.", "These states are calculated without spin–orbit coupling, which would split I 5p and Pb 6p.", "The remaining notes are on the crystal's structure and ground state.", "Without spin–orbit coupling, the gap in r²SCAN+rVV10 of a halide of Tl or Pb is typically about 10% too narrow.", "With spin–orbit coupling a gap in r²SCAN+rVV10 is usually too narrow, so it needn't be nearer the real one than the gap without."], "values": {"filled_shells": {"Pb 6s": {"electrons_per_atom": 2.0, "centre_eV": -6.91, "lower_mark_eV": -8.5, "upper_mark_eV": -1.4}, "Pb 6p": {"electrons_per_atom": 1.6, "centre_eV": null, "lower_mark_eV": null, "upper_mark_eV": -1.5}, "I 5p": {"electrons_per_atom": 5.3, "centre_eV": -1.55, "lower_mark_eV": -3.1, "upper_mark_eV": -0.5}}, "shares_within_0.3_eV_of_the_valence_band_top_percent": {"I 5p": 84, "Pb 6s": 14, "Pb 6p": 1, "the rest": 1}, "shares_within_0.3_eV_of_the_conduction_band_bottom_percent": {"Pb 6p": 78, "I 5p": 7, "the rest": 14}, "shares_of_the_highest_filled_state_percent": {"I 5p": 83, "Pb 6s": 15, "the rest": 2}, "shares_of_the_lowest_empty_state_percent": {"Pb 6p": 82, "I 5p": 2, "the rest": 17}}, "structure": {"cell": {"a": 4.56, "c": 7.053}, "sites": [["Pb", "1a", 0, 0, 0], ["I", "2d", "1/3", "2/3", 0.2667]], "relaxed_in": "r²SCAN+rVV10", "starting_structure": "a measured one from the Crystallography Open Database"}, "ground_state": {"method": "r²SCAN+rVV10", "program": "our DFT code", "energy_above_hull_meV_per_atom": 0, "magnetic_order": "none"}, "notes_on_the_results": {"notes": ["Part of Pb 6p lies far down, among the s bands, which pull its lower mark down to −11.2 eV, and can pull its centre too, which comes out at −3.19 eV, so neither is given as a value."]}, "run_times": {"this_property": ["Our DFT code, r²SCAN+rVV10 single point with density of states (3 atoms, 196 k-points, 1,568-point k-mesh for the density of states): 18 s on 4 vCPUs (AMD EPYC)."]}}